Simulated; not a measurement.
{"formula": "LaAsO4", "space_group": "I4_1/a", "property": "point defect", "of": {"defect": "interstitial As"}, "method": {"name": "r²SCAN supercell at one k-point, searched from several starting structures in PBEsol, corrected for its size, and set against HSE06's band edges", "program": "VASP 6.6.1, with our DFT code for the band edges and the permittivity, and pydefect 0.10.1 for the correction"}, "notes": ["Charges from +5 to −3 were calculated, in a supercell of 60 atoms whose images lie 10.1 Å apart. There, at one mean-value k-point, away from Γ, VASP relaxed 30 defect structures with PBEsol, and then, with r²SCAN, the best at each charge that the defect held. A relaxation stops, often at its first step in the second functional, once it is predicted to gain under 4 meV more in the first or 8 meV in the second, and that gain is counted. One that runs out of steps may have up to 50 meV left. The size correction (after Kumagai and Oba) uses a static permittivity of 12.6 to 15.5 by axis.", "The remaining notes are on the crystal's structure and ground state.", "A real form can lie above another if it is made at high pressure or temperature. DFT can also misrank two forms, as r²SCAN puts rutile above anatase, and hcp Co above bcc.", "The gap in r²SCAN is typically 20 to 30% too narrow, by our tests."], "caution": "Some of these results are doubtful; see the notes after them.", "values": {"host_band_gap_eV": 6.28, "stable_charges": [5, 4, 3, 1, -1, -3], "transition_levels": [{"charges": "+5/+4", "above_valence_band_eV": 1.03, "below_conduction_band_eV": 5.24}, {"charges": "+4/+3", "above_valence_band_eV": 1.23, "below_conduction_band_eV": 5.05}, {"charges": "+3/+1", "above_valence_band_eV": 2.81, "below_conduction_band_eV": 3.47}, {"charges": "+1/-1", "above_valence_band_eV": 3.83, "below_conduction_band_eV": 2.44}, {"charges": "-1/-3", "above_valence_band_eV": 4.56, "below_conduction_band_eV": 1.72}], "formation_energy_with_fermi_level_at_valence_band_top_eV": {"+5": -6.58, "+4": -5.55, "+3": -4.32, "+2": -0.99, "+1": 1.3, "0": 5.79, "-1": 8.96, "-2": 14.2, "-3": 18.07}, "formation_energy_with_fermi_level_in_mid_gap_eV": 4.43, "growth_for_these_energies": {"favours_the_defect": "most", "chemical_potentials_from_elements_at_0_K_eV": {"As": 0.0}, "in_equilibrium_with": ["elemental As"]}, "opposite_growth": {"chemical_potentials_from_elements_at_0_K_eV": {"As": -3.44}, "in_equilibrium_with": ["O₂ gas at 1000 K and 1 bar", "solid La₃O₃(AsO₄) (structure by analogy)"], "adds_to_formation_energy_eV": 3.44}, "unpaired_electrons": {"+5": 0, "+4": 1, "+3": 0, "+1": 0, "-1": 0, "-3": 0}, "capture_of_a_carrier": {"charge_before": 4, "captures": "electron", "zero_phonon_line_eV": 5.05, "relaxation_energy_eV": 1.31, "mean_phonon_energy_meV": 65, "huang_rhys_factor": 20.2, "classical_barrier_to_nonradiative_capture_eV": 2.66, "emission_peak_if_radiative_eV": 3.74, "emission_width_at_300_K_eV": 0.75}}, "structure": {"origin_choice": 2, "cell": {"a": 5.189, "c": 11.881}, "sites": [["La", "4a", 0, 0.25, 0.125], ["As", "4b", 0, 0.25, 0.625], ["O", "16f", 0.129, 0.0061, 0.7014]], "relaxed_in": "r²SCAN", "starting_structure": "a calculated one from the Materials Project"}, "ground_state": {"method": "r²SCAN", "program": "our DFT code", "energy_above_hull_meV_per_atom": 8, "magnetic_order": "none"}, "notes_on_the_results": {"notes": ["Aligned by the mean electrostatic potential, HSE06's valence-band top lies 0.80 eV below r²SCAN's, and its conduction-band bottom 0.52 eV above r²SCAN's, whose gap is 4.96 eV with the supercell's settings. Unless it is said below, a deep level stays put while those edges move, so its depth changes by that edge's shift.", "The level (+3/+1) takes more than one electron at once (negative U), and there the charge +2 lies 0.52 eV higher. The level (+1/−1) takes more than one electron at once (negative U), and there the charge 0 lies 0.66 eV higher. The level (−1/−3) takes more than one electron at once (negative U), and there the charge −2 lies 0.69 eV higher.", "At a charge of +3, it has 3 O at 1.70 to 1.97 Å, and one As atom has moved 1.3 Å away from it. At a charge of +4, with one unpaired electron and 74% of the atoms' spin on one As and three O, it has 4 O at 1.69 to 2.04 Å, and one As atom has moved 1.2 Å away from it. At a charge of +1, it has 2 O at 1.73 to 2.04 Å, and one As atom has moved 0.9 Å away from it. At a charge of +5, it has 6 O at 1.76 to 1.96 Å, and one As atom has moved 0.7 Å away from it. At a charge of −1, it has 2 O at 1.83 Å, and 4 O atoms have moved 0.6 to 0.8 Å off their sites.", "At a charge of +4 the defect can capture an electron from the conduction-band bottom, which frees 5.05 eV. The atoms then move, by 3.3 amu^½ Å in mass-weighted distance, and give 1.31 eV to phonons, so the emission peaks at 3.74 eV. Of that relaxation, 0.30 eV is the correction for the cell's size, mostly for the ions' polarisation beyond it. The motion and its forces are only those within the cell. By the forces that set off that motion, the phonons' mean energy is 65 meV, and so the Huang–Rhys factor is 20. That makes the band 0.69 eV wide at half its height in the cold, and 0.75 eV at 300 K. The two states' parabolas cross 2.7 eV up, which is the classical barrier to capture without light. Any error in HSE06's gap passes into these energies. Stiff modes rule the phonons' mean energy, so the Huang–Rhys factor is a lower bound. The electron is taken from its band's edge, though by this method it first traps itself in this crystal, by 1.19 eV, which would lower the zero-phonon line by as much. In our tests in GaN, this method's emission peaks were 0.15 to 0.9 eV too low.", "Much of the conduction-band bottom lies on La, whose 4f levels r²SCAN misplaces, so the defect's levels are less sure than usual. At a charge of +5 the correction for the cell's size is 4.6 eV. It takes the charge as a point, and hasn't been tested here at so high a charge, so what rests on that state is less sure than usual.", "O₂ is taken as no richer than at 1000 K and 1 bar, and all else is at 0 K. With the Fermi level less than 1.44 eV above the valence-band top, or less than 0.25 eV below the conduction-band bottom, its energy is below zero, so it would form until it had pushed the Fermi level back.", "The size correction reaches 4.6 eV, so the energy at a charge of +5, +4 and +3 is less sure. The charge +4 is stable by only 0.10 eV, which is within this method's error, so it may not be stable at all. Its structure at a charge of −3 isn't described here, and may differ by bonds that are broken or made. Each charge's spin was chosen at a k-point that splits degenerate levels, and in PBEsol unless another came close there, so a higher one may be the true one. Only its likeliest places were calculated, so a lower one may have been missed. Only the nearest neighbours are listed, so longer bonds may be left out. HSE06 often makes so wide a gap too narrow, by a few tenths of an eV or, in the widest, by over 2 eV, so levels may lie further from one edge or both than is given, and one just inside the true gap may be missed. The edges' error also passes into the formation energies of charged states, and of those with a shallow or localised carrier.", "The remaining notes are on the crystal's structure and ground state.", "The crystal lies 8 meV per atom above another structure of this formula, one from the Materials Project in space group P2_1/c."], "on_the_method": {"known_error": "This sort of defect wasn't checked systematically, but donors' levels deeper than 0.1 eV were 0.4 eV from measured ones on average, and anion vacancies' 0.6 eV; formation energies were 0.5 eV off for Schottky and Frenkel pairs, nearly all in halides, and a like calculation of neutral oxygen vacancies was 0.8 eV off."}}, "run_times": {"this_property": ["Our DFT code, r²SCAN single point (12 atoms, 75 k-points): 8 s on 4 vCPUs (Intel Xeon).", "Our DFT code, HSE06 single point with band energies (12 atoms, 32 k-points, bands at 4 k-points): 36 s on 16 vCPUs (Intel Xeon).", "Our DFT code, r²SCAN single point with band energies (12 atoms, 128 k-points, bands at 4 k-points): 7 s on 4 vCPUs (Intel Xeon).", "Our DFT code, r²SCAN DFPT Γ-point phonons, permittivity and Born charges with their ground state (12 atoms, 75 k-points, further k-points of its own for the field's response): 13 s on 16 vCPUs (AMD EPYC).", "pydefect, finite-size charge corrections, 38 runs: 2 to 4 s each on 4 vCPUs, summing to 93 s.", "Its runs, timed or not, include those on the perfect crystal, and any on an element, but not those behind its hull of competing phases."]}}